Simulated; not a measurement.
{"series": "Ti through openings in monolayer 1T-PtSe₂", "what_changes": "the opening", "about": "These values are gathered from the members' own records, and the series may have further members that aren't given here. A pair of members is compared in the methods that have both. The methods disagree on it if two put it in opposite orders, each by more than any stated margin, and it's otherwise too close to tell if one is within that margin. Signs are counted likewise. A percentage is null where the mean size is within the margin. Agreement between methods doesn't show that they're right.", "quantities": [{"quantity": "the barrier for one neutral atom to pass through, from where it lands on the upper face (0 where it falls into the opening; a low one can hide a deep trap, as it leaves out the energy to get away), in eV", "methods_and_checks": ["Plane-wave PAW DFT in our DFT code, on a neutral, free-standing sheet. r²SCAN+rVV10 (in TaS₂ and NbS₂, rev-vdW-DF2) relaxed the minima and paths, which the learned potential PET-MAD-S 1.6 proposed, and the other functionals are single points at its structures. The barriers are unchecked, as we found no measured one for a metal's passage through a known opening. Against related measurements, mostly on supported sheets or bulk crystals, r²SCAN+rVV10 missed two of our marks. Taking a top under the free atom's energy plus 0.3 eV as passable, it gave 4 of 5 reported outcomes (3 of them inferred with DFT's help), but not the only one that was blocked, Au at bilayer silica. For K on graphene it gave a binding 46% (0.46 eV) stronger, and a height just over 7% lower, than those on graphite, against marks of 25% and 7%. It met our marks on 6 bond lengths in graphene's holes (1.2% off on average; 4 are EXAFS fits of N-doped carbon powders) and on adatoms' sites and magnetism (5 of 6 right, but not Co's site). The search can miss a lower path or minimum. A second one, with other random starts and twice the effort, moved 5 of 58 random cases' barriers by over 0.1 eV: one down by 0.4 eV (53%), and four up by 8 to 14%. Another learned potential led DFT to a barrier over 0.1 eV lower in 2 of 27 (by 4 to 5%), and to such a deeper minimum in 1 of 28 (by 7% of its binding). Cells about twice as large moved 10 barriers by 0.05 eV on average (1.5% of their mean, but 45% of the smallest), and their binding energies by up to 7%, though the cases that depend most on the k-mesh weren't among them. In 4 cases VASP, on the same structures, differed by up to 0.02 eV in the barrier (at most 8%) and up to 0.13 eV in the binding energy (29% of that one)."], "members": [{"member": "no defect", "note": "From above the atom can stop at a height of 1.1 Å, but a way that never rises more than 0.1 eV above that leads on to a minimum that is 1.33 eV lower, in r²SCAN+rVV10 on the coarser k-mesh. So that minimum is taken as the landing.", "r²SCAN+rVV10": 1.57, "HSE06+rVV10": 1.55, "rev-vdW-DF2": 1.49, "RPBE": 1.68}, {"member": "one Pt vacancy", "note": "From above the atom relaxes as far as it does from below, so no barrier was found on the way in. What holds it back is the depth of its minimum. From below, another drop stopped further out, at a height of -1.3 Å and 4.6 eV higher in r²SCAN+rVV10, and the hop in from there wasn't climbed. The finer k-mesh moved r²SCAN+rVV10's binding energy from 10.12 to 10.51 eV, so it probably depends on the cell's size too.", "r²SCAN+rVV10": 0.0}, {"member": "one Se vacancy in the upper face", "r²SCAN+rVV10": 3.01, "HSE06+rVV10": 3.0, "rev-vdW-DF2": 2.76, "RPBE": 2.66}, {"member": "two Se vacancies, one in each face and as close as they can be", "note": "A trap lies on the path, out of which the atom has to climb about 1.9 eV in r²SCAN+rVV10, more than the barrier from above. The finer k-mesh moved r²SCAN+rVV10's barrier from 0.62 to 0.40 eV, so it probably depends on the cell's size too.", "r²SCAN+rVV10": 0.4, "HSE06+rVV10": 0.45, "rev-vdW-DF2": 0.34, "RPBE": 0.29}], "agreement": {"margin": 0.1, "all methods": {"on_each_member's_sign": {"agree": 3, "disagree": 0}, "on_each_pair's_order": {"agree": 3, "disagree": 0}}, "HSE06+rVV10 against r²SCAN+rVV10": {"on_each_member's_sign": {"agree": 3, "disagree": 0}, "on_each_pair's_order": {"agree": 3, "disagree": 0}, "mean_difference": 0.00667, "mean_absolute_difference_as_percent_of_the_mean_size": 1.6, "mean_absolute_difference_in_changes_between_members_as_percent_of_their_mean_size": 2.7}, "rev-vdW-DF2 against r²SCAN+rVV10": {"on_each_member's_sign": {"agree": 3, "disagree": 0}, "on_each_pair's_order": {"agree": 3, "disagree": 0}, "mean_difference": -0.13, "mean_absolute_difference_as_percent_of_the_mean_size": 7.8, "mean_absolute_difference_in_changes_between_members_as_percent_of_their_mean_size": 7.3}, "RPBE against r²SCAN+rVV10": {"on_each_member's_sign": {"agree": 3, "disagree": 0}, "on_each_pair's_order": {"agree": 3, "disagree": 0}, "mean_difference": -0.117, "mean_absolute_difference_as_percent_of_the_mean_size": 11.4, "mean_absolute_difference_in_changes_between_members_as_percent_of_their_mean_size": 17.6}}}, {"quantity": "the atom's binding energy in the deepest minimum that was found at the opening with the sheet's atoms in their places, from the free atom (positive where it binds), in eV", "methods_and_checks": ["Plane-wave PAW DFT in our DFT code, on a neutral, free-standing sheet. r²SCAN+rVV10 (in TaS₂ and NbS₂, rev-vdW-DF2) relaxed the minima and paths, which the learned potential PET-MAD-S 1.6 proposed, and the other functionals are single points at its structures. The barriers are unchecked, as we found no measured one for a metal's passage through a known opening. Against related measurements, mostly on supported sheets or bulk crystals, r²SCAN+rVV10 missed two of our marks. Taking a top under the free atom's energy plus 0.3 eV as passable, it gave 4 of 5 reported outcomes (3 of them inferred with DFT's help), but not the only one that was blocked, Au at bilayer silica. For K on graphene it gave a binding 46% (0.46 eV) stronger, and a height just over 7% lower, than those on graphite, against marks of 25% and 7%. It met our marks on 6 bond lengths in graphene's holes (1.2% off on average; 4 are EXAFS fits of N-doped carbon powders) and on adatoms' sites and magnetism (5 of 6 right, but not Co's site). The search can miss a lower path or minimum. A second one, with other random starts and twice the effort, moved 5 of 58 random cases' barriers by over 0.1 eV: one down by 0.4 eV (53%), and four up by 8 to 14%. Another learned potential led DFT to a barrier over 0.1 eV lower in 2 of 27 (by 4 to 5%), and to such a deeper minimum in 1 of 28 (by 7% of its binding). Cells about twice as large moved 10 barriers by 0.05 eV on average (1.5% of their mean, but 45% of the smallest), and their binding energies by up to 7%, though the cases that depend most on the k-mesh weren't among them. In 4 cases VASP, on the same structures, differed by up to 0.02 eV in the barrier (at most 8%) and up to 0.13 eV in the binding energy (29% of that one)."], "members": [{"member": "no defect", "note": "In its deepest minimum the guest has taken the site of one Pt, which it has pushed 1.9 Å away. That minimum still counts, as that atom keeps at least half of its bonds.", "r²SCAN+rVV10": 5.61, "HSE06+rVV10": 5.17, "rev-vdW-DF2": 6.04, "RPBE": 5.44}, {"member": "one Pt vacancy", "note": "The finer k-mesh moved r²SCAN+rVV10's binding energy from 10.12 to 10.51 eV, so it probably depends on the cell's size too.", "r²SCAN+rVV10": 10.51, "HSE06+rVV10": 10.38, "rev-vdW-DF2": 10.24, "RPBE": 9.58}, {"member": "one Se vacancy in the upper face", "note": "In r²SCAN+rVV10 a minimum with an atom of the sheet out of its place lies 0.97 eV deeper.", "r²SCAN+rVV10": 6.21, "HSE06+rVV10": 5.96, "rev-vdW-DF2": 6.36, "RPBE": 5.5}, {"member": "two Se vacancies, one in each face and as close as they can be", "note": "In r²SCAN+rVV10 a minimum with an atom of the sheet out of its place lies 1.31 eV deeper. The finer k-mesh moved r²SCAN+rVV10's barrier from 0.62 to 0.40 eV, so it probably depends on the cell's size too.", "r²SCAN+rVV10": 6.43, "HSE06+rVV10": 6.13, "rev-vdW-DF2": 6.57, "RPBE": 5.71}], "agreement": {"margin": 0.1, "all methods": {"on_each_member's_sign": {"agree": 4, "disagree": 0}, "on_each_pair's_order": {"agree": 5, "disagree": 0, "too_close_to_tell": 1}}, "HSE06+rVV10 against r²SCAN+rVV10": {"on_each_member's_sign": {"agree": 4, "disagree": 0}, "on_each_pair's_order": {"agree": 6, "disagree": 0}, "mean_difference": -0.28, "mean_absolute_difference_as_percent_of_the_mean_size": 3.9, "mean_absolute_difference_in_changes_between_members_as_percent_of_their_mean_size": 6.6}, "rev-vdW-DF2 against r²SCAN+rVV10": {"on_each_member's_sign": {"agree": 4, "disagree": 0}, "on_each_pair's_order": {"agree": 6, "disagree": 0}, "mean_difference": 0.113, "mean_absolute_difference_as_percent_of_the_mean_size": 3.4, "mean_absolute_difference_in_changes_between_members_as_percent_of_their_mean_size": 14.1}, "RPBE against r²SCAN+rVV10": {"on_each_member's_sign": {"agree": 4, "disagree": 0}, "on_each_pair's_order": {"agree": 5, "disagree": 0, "too_close_to_tell": 1}, "mean_difference": -0.632, "mean_absolute_difference_as_percent_of_the_mean_size": 8.8, "mean_absolute_difference_in_changes_between_members_as_percent_of_their_mean_size": 15.3}}}]}